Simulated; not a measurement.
{"material": "amorphous Mg₀.₆B₀.₄O₁.₂ on Si", "family": "amorphous insulators on silicon, germanium and other cubic channels", "design": {"channel": "Si", "host": "Mg", "guest": "B", "share": 0.4, "nitrogen": 0}, "what": "one cell of amorphous Mg₀.₆B₀.₄O₁.₂", "formula": "Mg36B24O72", "method": "Quenched from the melt with the learned potential PET-MAD, which also gave the vibrations, and relaxed with its cell in r²SCAN (our DFT code). The gap with vibrations is from one snapshot, so its difference from the gap at rest is noisy. A gap is at Γ. It passes over one filled level for every 20 anions, and up to as many empty ones that are spread over fewer than ten atoms. The optical permittivity is from r²SCAN in VASP.", "check_against_measurements": {"summary": "This method failed its check, against internal photoemission from one group on 12 channels and photoemission from seven groups on silicon. Between channels, a change in the insulator's conduction edge over the channel's valence edge was 0.68 eV off (root mean square), where 0.5 was allowed and predicting no change gives 0.70. A change of insulator was 0.69 eV off for electrons, against 0.64, and 0.87 for holes, against 0.92. Without silica, both were about twice as far off as predicting no change. Against internal photoemission, the conduction edges of insulators other than silica lay 0.5 eV too low on silicon, on average, and 0.5 eV too high on germanium. Barriers for holes were 0.7 eV too high on average, and Al₂O₃'s and HfO₂'s on silicon 0.9 to 2.3 eV too high. Nine of the alloy channels weren't compared, SiGe among them. The channel's gap, which the barrier for electrons subtracts, is unchecked, as are the density, the permittivity and the bonds.", "properties": {}}, "caveats": ["By our own rule, a cell is partly crystallised if its cations' strongest Bragg peak is over half a perfect crystal's. Glassy ones have 0.15 to 0.4 of it, and some lie between.", "The hybrid's gaps of these glasses can miss those of real films by about 2 eV either way. Silica's is 9.9 eV against a measured 8.9 (Afanas'ev and Stesmans, 2000)."], "quench_ps": 13.8, "partly_crystallised": false, "density_g_cm3": 2.455, "optical_permittivity_zz": 2.455, "gap_ev": {"r2scan": 4.289, "hse06": 5.366, "dielectric_dependent_pbe0": 7.621, "dielectric_dependent_pbe0_with_vibrations": 7.325}, "cations": {"B": {"anions_around": 3.083, "median_bond_angstrom": 1.378}, "Mg": {"anions_around": 4.806, "median_bond_angstrom": 2.04}}, "largest_force_left_ev_angstrom": 0.194, "structure_from_learned_potential": {"lattice_angstrom": [[11.685, 0.0, 0.0], [0.0, 11.685, 0.0], [0.0, 0.0, 11.685]], "sites_fractional": [["O", 0.749, 0.7621, 0.4477], ["B", 0.4699, 0.5915, 0.3598], ["B", 0.357, 0.214, 0.3971], ["Mg", 0.79, 0.3621, 0.8895], ["O", 0.149, 0.7715, 0.9248], ["O", 0.0576, 0.937, 0.5741], ["O", 0.9828, 0.1769, 0.5393], ["O", 0.1414, 0.7072, 0.5447], ["B", 0.4358, 0.1966, 0.9694], ["O", 0.7821, 0.2097, 0.5426], ["Mg", 0.0431, 0.7173, 0.0507], ["O", 0.6881, 0.5392, 0.2472], ["O", 0.7182, 0.9949, 0.9179], ["Mg", 0.5406, 0.2347, 0.7275], ["O", 0.32, 0.3207, 0.4274], ["O", 0.3942, 0.1821, 0.645], ["Mg", 0.237, 0.8531, 0.5988], ["Mg", 0.126, 0.1562, 0.4484], ["B", 0.1232, 0.6172, 0.274], ["O", 0.0436, 0.4066, 0.7171], ["O", 0.5377, 0.8925, 0.0913], ["O", 0.1909, 0.1947, 0.6088], ["Mg", 0.7867, 0.6776, 0.9936], ["O", 0.7005, 0.4123, 0.0332], ["O", 0.6814, 0.6359, 0.5926], ["B", 0.2907, 0.133, 0.6274], ["O", 0.0491, 0.2027, 0.8384], ["O", 0.3306, 0.6741, 0.9027], ["B", 0.1755, 0.6009, 0.5995], ["Mg", 0.8882, 0.9193, 0.6049], ["B", 0.0623, 0.9303, 0.458], ["Mg", 0.1868, 0.3666, 0.6356], ["O", 0.1784, 0.6072, 0.7141], ["Mg", 0.0364, 0.1005, 0.6926], ["Mg", 0.5513, 0.5069, 0.1652], ["O", 0.9441, 0.5889, 0.7141], ["B", 0.6001, 0.8024, 0.048], ["Mg", 0.4391, 0.8476, 0.4197], ["O", 0.2848, 0.1241, 0.3756], ["B", 0.964, 0.9775, 0.1096], ["O", 0.061, 0.6222, 0.3784], ["O", 0.8863, 0.0142, 0.7383], ["Mg", 0.8047, 0.0776, 0.2724], ["B", 0.7709, 0.0173, 0.0213], ["Mg", 0.3264, 0.5627, 0.7712], ["O", 0.9333, 0.4001, 0.9708], ["O", 0.6383, 0.0961, 0.3331], ["Mg", 0.4806, 0.3557, 0.4963], ["O", 0.8371, 0.4259, 0.725], ["B", 0.3143, 0.0147, 0.3049], ["O", 0.3238, 0.9512, 0.967], ["O", 0.9241, 0.3613, 0.2338], ["O", 0.2667, 0.8141, 0.7663], ["Mg", 0.3034, 0.9768, 0.806], ["O", 0.5767, 0.3586, 0.6214], ["B", 0.9646, 0.5095, 0.0002], ["Mg", 0.7741, 0.598, 0.7313], ["B", 0.9531, 0.2742, 0.3048], ["Mg", 0.5012, 0.6496, 0.8991], ["Mg", 0.541, 0.9551, 0.9158], ["O", 0.3573, 0.2183, 0.0575], ["Mg", 0.2918, 0.4804, 0.3837], ["O", 0.083, 0.0095, 0.3804], ["O", 0.1795, 0.2895, 0.1216], ["O", 0.7234, 0.8797, 0.2927], ["O", 0.5034, 0.1091, 0.9815], ["O", 0.068, 0.2501, 0.3156], ["O", 0.2472, 0.0205, 0.2003], ["O", 0.6753, 0.7366, 0.109], ["B", 0.5203, 0.0821, 0.367], ["Mg", 0.4735, 0.023, 0.626], ["O", 0.1333, 0.0218, 0.8272], ["O", 0.4675, 0.9419, 0.7698], ["Mg", 0.8042, 0.4588, 0.1651], ["O", 0.516, 0.9993, 0.4622], ["B", 0.2522, 0.7545, 0.8695], ["O", 0.425, 0.5395, 0.2655], ["O", 0.81, 0.7797, 0.646], ["O", 0.7017, 0.2528, 0.8068], ["O", 0.1081, 0.1, 0.0107], ["O", 0.591, 0.7836, 0.9315], ["O", 0.8004, 0.9633, 0.4643], ["O", 0.536, 0.5248, 0.0002], ["O", 0.1773, 0.5145, 0.2606], ["O", 0.8728, 0.2105, 0.3651], ["Mg", 0.1163, 0.1326, 0.1777], ["O", 0.4265, 0.2675, 0.8708], ["Mg", 0.6112, 0.98, 0.2093], ["O", 0.9561, 0.0568, 0.1927], ["Mg", 0.8699, 0.9027, 0.8629], ["B", 0.2582, 0.2798, 0.0422], ["Mg", 0.4308, 0.7906, 0.7261], ["O", 0.4502, 0.5289, 0.4609], ["O", 0.1282, 0.7075, 0.2033], ["O", 0.2954, 0.9075, 0.3599], ["B", 0.7586, 0.8732, 0.4024], ["O", 0.62, 0.0916, 0.6618], ["O", 0.728, 0.0586, 0.1183], ["O", 0.0625, 0.553, 0.9543], ["O", 0.0453, 0.8917, 0.1091], ["O", 0.0465, 0.8199, 0.4059], ["Mg", 0.7406, 0.0951, 0.7745], ["B", 0.8827, 0.1984, 0.4897], ["B", 0.3286, 0.3327, 0.8502], ["O", 0.8864, 0.9776, 0.0174], ["Mg", 0.1621, 0.9365, 0.9855], ["O", 0.2881, 0.0141, 0.631], ["B", 0.9469, 0.4724, 0.7145], ["B", 0.6466, 0.4963, 0.9729], ["B", 0.0791, 0.7145, 0.4448], ["O", 0.4458, 0.0323, 0.2708], ["O", 0.2433, 0.3336, 0.935], ["O", 0.4738, 0.1988, 0.3979], ["Mg", 0.0443, 0.6656, 0.8221], ["B", 0.0954, 0.1128, 0.8957], ["Mg", 0.0916, 0.3872, 0.2142], ["O", 0.3099, 0.3952, 0.7571], ["Mg", 0.731, 0.3223, 0.652], ["O", 0.4747, 0.6291, 0.7357], ["Mg", 0.6756, 0.0815, 0.5068], ["Mg", 0.5131, 0.6362, 0.5737], ["Mg", 0.3891, 0.019, 0.0976], ["O", 0.3994, 0.7827, 0.5648], ["B", 0.7473, 0.7274, 0.5646], ["Mg", 0.1459, 0.8806, 0.2591], ["O", 0.9127, 0.7502, 0.9124], ["O", 0.708, 0.5584, 0.8901], ["Mg", 0.6767, 0.7022, 0.282], ["Mg", 0.0713, 0.362, 0.8794], ["O", 0.2092, 0.5085, 0.5378], ["O", 0.5199, 0.6987, 0.3645], ["O", 0.9025, 0.5747, 0.0785]]}, "structure_after_r2scan": {"lattice_angstrom": [[11.242, 0.23, -0.244], [0.23, 11.545, -0.306], [-0.244, -0.306, 11.934]], "sites_fractional": [["O", 0.7598, 0.7286, 0.4781], ["B", 0.4653, 0.5725, 0.3657], ["B", 0.3572, 0.2161, 0.4011], ["Mg", 0.8186, 0.2821, 0.8976], ["O", 0.1542, 0.8135, 0.9293], ["O", 0.0714, 0.9325, 0.5619], ["O", 0.9728, 0.194, 0.5365], ["O", 0.1688, 0.7136, 0.5416], ["B", 0.4592, 0.2333, 0.9924], ["O", 0.7628, 0.2107, 0.5162], ["Mg", 0.0408, 0.7356, 0.0209], ["O", 0.6644, 0.5152, 0.2165], ["O", 0.7069, 0.967, 0.9226], ["Mg", 0.5286, 0.2403, 0.7438], ["O", 0.3176, 0.3228, 0.4398], ["O", 0.3944, 0.2002, 0.6409], ["Mg", 0.2467, 0.8616, 0.6154], ["Mg", 0.1174, 0.1589, 0.445], ["B", 0.1684, 0.6287, 0.2409], ["O", 0.0437, 0.3762, 0.7215], ["O", 0.5253, 0.896, 0.0939], ["O", 0.1847, 0.199, 0.6026], ["Mg", 0.7716, 0.6804, 0.9707], ["O", 0.7306, 0.3944, 0.002], ["O", 0.6813, 0.6501, 0.6344], ["B", 0.2915, 0.1433, 0.6275], ["O", 0.9938, 0.2206, 0.8779], ["O", 0.3153, 0.6736, 0.9051], ["B", 0.1617, 0.6059, 0.5944], ["Mg", 0.907, 0.9109, 0.6088], ["B", 0.0677, 0.926, 0.4481], ["Mg", 0.1867, 0.3678, 0.6325], ["O", 0.1385, 0.6178, 0.7044], ["Mg", 0.0183, 0.1495, 0.7013], ["Mg", 0.5169, 0.4602, 0.1537], ["O", 0.8904, 0.5278, 0.6932], ["B", 0.5723, 0.7989, 0.0373], ["Mg", 0.4435, 0.841, 0.4212], ["O", 0.2816, 0.1276, 0.3683], ["B", 0.9665, 0.0058, 0.1009], ["O", 0.215, 0.6563, 0.3562], ["O", 0.8761, 0.0179, 0.7353], ["Mg", 0.7948, 0.119, 0.249], ["B", 0.7675, 0.0026, 0.0186], ["Mg", 0.2989, 0.5773, 0.7678], ["O", 0.9864, 0.4099, 0.0291], ["O", 0.6474, 0.0829, 0.3266], ["Mg", 0.4869, 0.3558, 0.5193], ["O", 0.8375, 0.3504, 0.7475], ["B", 0.3198, 0.0155, 0.2976], ["O", 0.3428, 0.9903, 0.964], ["O", 0.9129, 0.3772, 0.2395], ["O", 0.2831, 0.8295, 0.7779], ["Mg", 0.3032, 0.0048, 0.8085], ["O", 0.5931, 0.3702, 0.6543], ["B", 0.9709, 0.5256, 0.0066], ["Mg", 0.7071, 0.5013, 0.7148], ["B", 0.9531, 0.2941, 0.3071], ["Mg", 0.4986, 0.6205, 0.8937], ["Mg", 0.5232, 0.9707, 0.9336], ["O", 0.405, 0.3025, 0.0807], ["Mg", 0.2717, 0.4763, 0.3788], ["O", 0.0692, 0.0085, 0.3751], ["O", 0.2064, 0.2892, 0.138], ["O", 0.7101, 0.8263, 0.3147], ["O", 0.5157, 0.1361, 0.0149], ["O", 0.0718, 0.2653, 0.3158], ["O", 0.2497, 0.0189, 0.1887], ["O", 0.6541, 0.7274, 0.09], ["B", 0.525, 0.0781, 0.3629], ["Mg", 0.4791, 0.0133, 0.6157], ["O", 0.142, 0.0878, 0.8158], ["O", 0.498, 0.9706, 0.7742], ["Mg", 0.8052, 0.4655, 0.1432], ["O", 0.5226, 0.9943, 0.4516], ["B", 0.2516, 0.7712, 0.8737], ["O", 0.4143, 0.5093, 0.2772], ["O", 0.8633, 0.7595, 0.6581], ["O", 0.6829, 0.209, 0.8278], ["O", 0.1072, 0.1064, 0.0132], ["O", 0.5451, 0.7828, 0.9233], ["O", 0.8011, 0.9296, 0.476], ["O", 0.5324, 0.487, 0.992], ["O", 0.1605, 0.5134, 0.2326], ["O", 0.8696, 0.2314, 0.3597], ["Mg", 0.1241, 0.1485, 0.1821], ["O", 0.4265, 0.2734, 0.8832], ["Mg", 0.631, 0.9427, 0.2213], ["O", 0.9536, 0.093, 0.1799], ["Mg", 0.8843, 0.9127, 0.8581], ["B", 0.2811, 0.3132, 0.0627], ["Mg", 0.4612, 0.8033, 0.7533], ["O", 0.4588, 0.5247, 0.4709], ["O", 0.1403, 0.7139, 0.1725], ["O", 0.3018, 0.9096, 0.3471], ["B", 0.7592, 0.8307, 0.4219], ["O", 0.6236, 0.1034, 0.6394], ["O", 0.728, 0.0247, 0.1219], ["O", 0.0363, 0.5623, 0.9214], ["O", 0.0411, 0.9101, 0.1109], ["O", 0.076, 0.8109, 0.3905], ["Mg", 0.6934, 0.0478, 0.7765], ["B", 0.871, 0.2125, 0.4772], ["B", 0.3248, 0.3452, 0.8667], ["O", 0.8904, 0.0055, 0.003], ["Mg", 0.1907, 0.9549, 0.0214], ["O", 0.2978, 0.0244, 0.6385], ["B", 0.9271, 0.419, 0.7155], ["B", 0.6487, 0.4721, 0.959], ["B", 0.1517, 0.7252, 0.428], ["O", 0.4472, 0.0357, 0.2692], ["O", 0.2433, 0.347, 0.9534], ["O", 0.4796, 0.1977, 0.4033], ["Mg", 0.9707, 0.6559, 0.7738], ["B", 0.0815, 0.1375, 0.9064], ["Mg", 0.0696, 0.3905, 0.1761], ["O", 0.2971, 0.4041, 0.7758], ["Mg", 0.7244, 0.2481, 0.6676], ["O", 0.4561, 0.6269, 0.7315], ["Mg", 0.6854, 0.0616, 0.4941], ["Mg", 0.5105, 0.649, 0.5804], ["Mg", 0.4087, 0.0378, 0.1085], ["O", 0.4265, 0.8127, 0.5808], ["B", 0.7711, 0.7108, 0.5951], ["Mg", 0.1448, 0.8822, 0.252], ["O", 0.9007, 0.7577, 0.903], ["O", 0.6807, 0.5521, 0.881], ["Mg", 0.6488, 0.6753, 0.2572], ["Mg", 0.0738, 0.3807, 0.8878], ["O", 0.191, 0.505, 0.5376], ["O", 0.5078, 0.6829, 0.3608], ["O", 0.8949, 0.5961, 0.0696]]}, "run_times": ["r²SCAN and HSE06 on the channel's crystal in our DFT code (8 atoms): 26 s on 16 vCPUs (Intel Xeon).", "melt, quench and vibrations of the glass with PET-MAD, 6 runs (132 atoms): 3,853 to 4,611 s each on 4 vCPUs (AMD EPYC).", "r²SCAN relaxation of the glass in our DFT code, 6 runs (132 atoms): 146 to 517 s each on 16 vCPUs (AMD EPYC, Intel Xeon).", "levels of the glass in our DFT code, once with HSE06 and twice with dielectric-dependent PBE0, 6 runs (132 atoms): 343 to 592 s each on 16 vCPUs (Intel Xeon).", "melt and quench of the insulator on the channel with PET-MAD, 10 runs (247 atoms): 493 to 1,513 s each on 16 vCPUs (AMD EPYC, Intel Xeon).", "r²SCAN relaxation of the stack in our DFT code, 10 runs (247 atoms): 98 to 249 s each on 16 vCPUs (AMD EPYC, Intel Xeon)."]}